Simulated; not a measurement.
{"formula": "ZrSiS", "space_group": "P4/nmm", "property": "sound speeds, the Debye temperature, and rough estimates of the thermal conductivity", "method": {"name": "Christoffel's equation for sound, starting from the crystal as relaxed in r²SCAN", "program": "dft", "run_in": "r²SCAN", "by_quantity": ["Debye temperature, longitudinal speed of sound, transverse speed of sound: r²SCAN, from the elastic constants"], "in_general": "The elastic constants, from strained cells in the ground state's own method, give the speeds and the Debye temperature. Cahill's model gives the conductivity of a glass, and Slack's formula a rough one for the crystal, with no scattering calculated and the anharmonicity guessed from Poisson's ratio. In our test on 51 measured crystals, with r²SCAN's elastic constants, Slack's was typically off by a factor of 2.6, either way. The ground state's own program gives the stresses. Our own scripts fit the elastic constants to them, and apply the published formulas."}, "structure": {"origin_choice": 2, "cell": {"a": 3.549, "c": 8.145}, "sites": [["Zr", "2c", 0.25, 0.25, 0.2684], ["Si", "2a", 0.75, 0.25, 0], ["S", "2c", 0.25, 0.25, 0.6228]], "relaxed_in": "r²SCAN", "starting_structure": "a measured one from the Crystallography Open Database"}, "values": {"longitudinal_sound_speed_of_a_polycrystal_in_km/s": 7.26, "shear_sound_speed_of_a_polycrystal_in_km/s": 4.38, "Debye_mean_of_the_sound_speeds_in_km/s": 4.82, "highest_sound_speed_in_any_direction_in_km/s": 7.85, "lowest_sound_speed_in_any_direction_in_km/s": 3.9, "acoustic_impedance_of_a_polycrystal_in_MRayl": 35.6, "Debye_temperature_from_the_elastic_constants_in_K": 557, "least_lattice_thermal_conductivity_at_300_K_by_Cahill's_model_in_W/(m_K)": 1.11, "lattice_thermal_conductivity_at_300_K_by_Slack's_formula_in_W/(m_K)": null}, "notes_on_the_results": {"notes": ["Sound, from the elastic constants by the DFT code's r²SCAN: in a polycrystal 7.26 km/s lengthwise and 4.38 in shear, from a bulk modulus of 133 GPa, a shear modulus of 94.1 GPa and a density of 4.90 g/cm³. Its acoustic impedance is 35.6 MRayl.", "The three waves' speeds in km/s are 7.47, 5.14 and 4.31 along a; 6.32, 4.31 and 4.31 along c. Over all directions they range from 3.90 to 7.85.", "Debye temperature: 557 K, from a mean speed of 4.82 km/s, which is over the single crystal's directions and weights the slowest waves most.", "Cahill's model gives 1.11 W/(m K) at 300 K for the conductivity that its lattice would have as a glass, which is roughly the least that it could have.", "In r²SCAN it is a metal, whose electrons carry and scatter heat, so Slack's estimate is left out."]}, "run_times": {"this_calculation": ["r²SCAN relaxation in a fixed cell for the elastic constants, 4 runs (6 atoms, 3,249 k-points): from 21 s (5 steps) to 71 s (6 steps) on 16 vCPUs, summing to 3.5 min."]}}